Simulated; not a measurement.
{"formula": "FeSO4", "space_group": "Pnma", "property": "relaxed structure and ground state", "method": {"name": "vdW-DF2", "program": "VASP 6.6.1", "in_general": "The crystal is relaxed with density functional theory in VASP, a plane-wave PAW code, using vdW-DF2, a nonlocal van der Waals functional, with spin. DFT starts from a learned potential's guess (PET-MAD or PET-OMat) where that lies near the starting structure, and from the starting structure too where the guess goes far. A few collinear magnetic orders are tried wherever a moment survives, and the relaxation keeps the starting symmetry unless such an order lowers it. All this is at 0 K, for perfectly ordered crystals, without zero-point energy, spin–orbit coupling or a Hubbard U. VASP gives the energies, forces and stresses, and our own optimiser moves the atoms and the cell, with the stress corrected for the finite cutoff.", "caveats": ["This functional's exchange is a GGA's, which makes a magnetic insulator's gap far too narrow, or closes it. In our test rev-vdW-DF2 gave NiCl₂ 1.0 eV, where HSE06 gave 4.2."]}, "notes": ["This functional's exchange is a GGA's, which makes a magnetic insulator's gap far too narrow, or closes it. In our test rev-vdW-DF2 gave NiCl₂ 1.0 eV, where HSE06 gave 4.2."], "values": {"volume_Å3_per_atom": 12.68, "density_g_per_cm3": 3.31, "formation_energy_eV_per_atom": -1.285, "band_gap_eV": 0.6, "least_direct_gap_eV": 0.63, "magnetic_order": "antiferromagnetic", "net_spin_moment_μB_per_formula_unit": 0.0, "largest_atomic_spin_moment_μB": 3.31}, "structure": {"cell": {"a": 8.899, "b": 6.981, "c": 4.9}, "sites": [["Fe", "4a", 0, 0, 0], ["S", "4c", 0.1768, 0.25, 0.4713], ["O", "4c", 0.1204, 0.25, 0.7617], ["O", "4c", 0.3484, 0.25, 0.4635], ["O", "8d", 0.1245, 0.0712, 0.3314]], "relaxed_in": "vdW-DF2", "starting_structure": "a measured one from the Crystallography Open Database", "before_relaxation": {"space_group": "Pnma", "cell": {"a": 8.704, "b": 6.801, "c": 4.787}, "sites": [["Fe", "4a", 0, 0, 0], ["S", "4c", 0.1782, 0.25, 0.4766], ["O", "4c", 0.1222, 0.25, 0.7681], ["O", "4c", 0.3496, 0.25, 0.4686], ["O", "8d", 0.1259, 0.0708, 0.3377]]}}, "measured": ["Measured at an unlisted temperature: a = 8.704 Å, b = 6.801 Å and c = 4.787 Å (Weil, Acta Crystallographica E, 2007; COD 2216658). The relaxed volume is 7.4% larger. In the measured cell, the relaxed fractional coordinates put every atom within 0.04 Å of its measured place."], "notes_on_the_results": {"notes": ["Relaxed FeSO₄: space group Pnma, 24 atoms in the primitive cell, 12.68 Å³ per atom, 3.31 g/cm³", "Neighbours: Fe has 6 O (2 at 2.03, 2 at 2.21 and 2 at 2.36 Å) [FeO₆ octahedron, uneven bonds, angles 75 to 105°]. S has 4 O (2 at 1.50, 1 at 1.51 and 1 at 1.53 Å). O1 has 1 S at 1.51 Å and 2 Fe at 2.36 Å. O2 has 1 S at 1.53 Å and 2 Fe at 2.21 Å. O3 has 1 S at 1.50 Å and 1 Fe at 2.03 Å (S–O–Fe 138°). The shortest Fe–Fe distance is 3.49 Å.", "Formation energy: −1.285 eV per atom, from ferromagnetic bcc Fe (space group Im-3m), orthorhombic S₈ (space group Fddd) and O₂ molecules.", "Magnetism: antiferromagnetic, with no net moment. Spins are opposed in all of the Fe–Fe pairs at 3.49 Å and in none at 4.90 Å. The spins form alternating (010) layers, 3.5 Å apart. The moments within atomic spheres, whose radii are about 0.4 of each atom's shortest bond and so grow with it, are Fe ±3.31, O3 ±0.03 μB.", "No state is clearly lower than this one, of those found from 13 collinear starts. On the structure relaxed from parallel spins, rougher runs with fewer k-points give the states these energies in meV per Fe, by the share of Fe–Fe pairs that are opposed: none at 3.49 Å, all at 4.90 Å and half at 5.08 Å, −12.2; this order (all at 3.49 Å, none at 4.90 Å and none at 5.08 Å), −10.4; none at 3.49 Å, none at 4.90 Å and all at 5.08 Å, −10.2; all at 3.49 Å, none at 4.90 Å and half at 5.08 Å, −6.5; parallel, 0. With the full k-points, and relaxed only where that promised a gain, this state lies 10.4 meV per Fe below parallel spins. Relaxing this order promised next to no gain, so its structure is the one to which the parallel start relaxed. The list leaves out further states, from −6.5 up.", "Band gap (vdW-DF2): 0.60 eV, indirect, from Γ to the zone-boundary point k = (0, 0.5, 0.5). The least direct gap is 0.63 eV, at a point near k = (0, 0, 0.22). Here k is in the reciprocal axes of the conventional cell."]}, "run_times": {"this_calculation": ["VASP, vdW-DF2 single point, 20 runs: from 61 s (24 atoms, 36 k-points, light settings) to 16 min (48 atoms, 16 k-points, spin-polarised, light settings) on 32 vCPUs, summing to 2.6 h.", "The learned potential PET-OMat, finite-difference Hessian to precondition DFT's relaxation (24 atoms): 9 s on 4 vCPUs (Intel Xeon).", "VASP, vdW-DF2 relaxation (24 atoms, 36 k-points, spin-polarised, 4 steps): 11 min on 32 vCPUs (AMD EPYC).", "VASP, vdW-DF2 single point with band energies (24 atoms, 96 k-points, bands at 171 k-points, spin-polarised): 24 min on 32 vCPUs (Intel Xeon).", "Together these used 101 vCPU-hours."]}}